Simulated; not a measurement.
{"formula": "Rb3NaTiO4", "space_group": "P2_1/c", "property": "orbital make-up of the electronic states", "method": {"name": "r²SCAN, with Löwdin's projections of the states", "program": "our DFT code", "known_error": "In our tests on 61 crystals, our DFT code and VASP agreed within 0.05 eV on a centre and 1 point on a share nine times in ten, but another choice of orbitals often changes a share by 10 to 60% of itself, and typically moves a centre by 0.1 eV, or by 0.3 for an early metal's d and 0.7 for a metal's p."}, "notes": ["Our DFT code projects the states on free atoms' orbitals, made orthogonal by Löwdin's method, and our own script averages over energy, so counts and shares are approximate.", "A shell's centre is the mean energy of the middle 80% of its filled states, over all its element's atoms, and its marks are the means around their 10% and 90% points. Its count includes its share of the bonds, so a formally empty shell has one too.", "What a shell has below the lowest energy that is counted, as in the 2s bands of N, O and F, is left out, so its count can be short.", "Energies are from the valence-band top, and states are counted down to −12 eV, or −17 for Rb 4p. A shell may have gaps between its marks, so its centre is a mean and needn't be a level. Weight in a distant band can pull a mark far out, and the centre too.", "The shares of the highest filled and the lowest empty state are means over any states that are degenerate with them. Those within 0.3 eV can differ, since a flatter band nearby can outweigh that state.", "These states are calculated without spin–orbit coupling, which would split Rb 4p.", "The remaining notes are on the crystal's structure and ground state.", "In a wide-gap oxide of Ti, V, Nb, Ta, Mo or W, the gap in r²SCAN is typically 0 to 15% below the measured edge of absorption, by our tests."], "caution": "Some of these results are doubtful; see the notes after them.", "values": {"filled_shells": {"Rb 4p": {"electrons_per_atom": 6.0, "centre_eV": -9.7, "lower_mark_eV": -10.2, "upper_mark_eV": -9.4}, "Ti 3d": {"electrons_per_atom": 2.2, "centre_eV": -1.58, "lower_mark_eV": -1.9, "upper_mark_eV": -1.4}, "O 2p": {"electrons_per_atom": 5.1, "centre_eV": -0.98, "lower_mark_eV": -1.7, "upper_mark_eV": -0.1}}, "shares_within_0.3_eV_of_the_valence_band_top_percent": {"O 2p": 96, "the rest": 4}, "shares_within_0.3_eV_of_the_conduction_band_bottom_percent": {"O 2p": 2, "Ti 3d": 2, "the rest": 96}, "shares_of_the_highest_filled_state_percent": {"O 2p": 97, "the rest": 3}, "shares_of_the_lowest_empty_state_percent": {"O 2p": 2, "the rest": 98}}, "structure": {"cell": {"a": 10.734, "b": 6.391, "c": 10.872, "beta": 112.67}, "sites": [["Rb", "4e", 0.0359, 0.1552, 0.168], ["Rb", "4e", 0.3187, 0.6227, 0.8921], ["Rb", "4e", 0.4587, 0.1188, 0.8121], ["Na", "4e", 0.1273, 0.6114, 0.1079], ["Ti", "4e", 0.241, 0.137, 0.9846], ["O", "4e", 0.1117, 0.1596, 0.4601], ["O", "4e", 0.2088, 0.0232, 0.8212], ["O", "4e", 0.2326, 0.5732, 0.5968], ["O", "4e", 0.4098, 0.249, 0.546]], "relaxed_in": "r²SCAN", "starting_structure": "a calculated one from the Materials Project"}, "ground_state": {"method": "r²SCAN", "program": "our DFT code", "energy_above_hull_meV_per_atom": 0, "magnetic_order": "none"}, "notes_on_the_results": {"notes": ["The highest energy at which Rb 4p holds most of the states is −9.33 eV, and the next band begins 7.35 eV above that.", "The rest of the states lies in shells that aren't named, such as most elements' outer s, or in no orbital, as between the atoms. At the conduction-band bottom it is so large that the named shells are a poor description. Most metals' empty p shells aren't projected on, so their neighbours' counts and shares take in part of that weight."]}, "run_times": {"this_property": ["Our DFT code, r²SCAN single point with density of states (36 atoms, 36 k-points, 324-point k-mesh for the density of states): 1.7 min on 16 vCPUs (AMD EPYC)."]}}